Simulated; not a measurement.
{"material": "amorphous ZrO₂", "defect": "interstitial Ru", "method": "These results are calculated by density functional theory, in the hybrid HSE06 unless a key names another functional. The film is modelled by 6 periodic cells, with no surface, which were chosen from 12 for a low energy and a wide gap. First the learned potential PET-MAD-S 1.6 quenched them from the melt at about 70 K/ps, with springs to keep hot anions from pairing. r²SCAN then aged each by keeping whichever of over 100 local disturbances lowered it, and r²SCAN+rVV10 relaxed it to zero stress. Plain r²SCAN then relaxed its atoms once more. Each site is a random hollow of a cell. The film only relaxes about the defect, and isn't melted or annealed with it, so an impurity that was there during growth may be bonded otherwise. The search can move the defect by a bond or more, and to another place at each charge. Our plane-wave PAW DFT code relaxed each charge at fixed volume and spin, first in r²SCAN (500 eV) from distorted starts and from the neighbouring charges' structures, and then in HSE06 (450 eV) from the best of those, at Γ. Spin–orbit coupling and zero-point motion are left out. Charged cells have Kumagai and Oba's correction, and vertical levels that of Gake et al., both in our own code, with the film's dielectric constants from perturbation theory in r²SCAN, at Γ in one to three of its cells.", "known_error": "In our tests, mostly on vacancies, H and main-group guests in oxides and nitrides, a site's thermodynamic level in HSE06 moved by 0.05 eV in VASP at the same structures (root mean square), by 0.2 in a cell four times as large, and by 0.2 with 60% more starts, which moved a mean of six sites by 0.1. Most hardly moved, and a few by 1 eV or more. Those starts moved HSE06's vertical levels by 0.4 eV, and formation energies in both HSE06 and r²SCAN by 0.2, apart from two sites in Si₃N₄. Where we compared them, HSE06's gaps of such cells lay from about 1.5 eV under measured ones (SiO₂ and AlN) to about 1 over (Nb₂O₅), so whether a level near an edge is in a real film's gap isn't settled.", "check_against_measurements": "In HSE06, eleven vertical levels in amorphous oxides were 0.9 eV from measured absorption, photoemission and detrapping energies (root mean square), which misses our bar of 0.6, though an absorption also has the attraction that these leave out. The error in a change was 1.2 eV, against 2.1 for predicting none. HSE06's thermodynamic levels in two silicate glasses failed against redox potentials in melts: under 80% of pairs were in order, and changes were worse than predicting none. A melt compensates each charge and these cells don't, and the errors follow the defect's charge, by about 1 eV for each unit.", "definitions": "A level is the Fermi level at which two relaxed charges are equal in energy, whatever barrier lies between them. A vertical level keeps the atoms of its first charge, and has no attraction between electron and hole. Each method's edges are its own highest filled and lowest empty levels of the same cell with nothing added. They can be tail states, and they and the film's own traps can lie on the miscoordinated atoms that a fast quench leaves. U is the level at which a charge gains an electron less that at which it loses one. It is given only at sites where every carrier is on or beside the defect, and the spin on the Ru changes in both steps with no bond between anions made or broken, so its mean needn't be the difference of the mean levels. A carrier counts as spread if under about half of it lies in a sphere of 15 atoms' volume. So small a cell can't hold a shallow, hydrogen-like state. A state with no unpaired electron is spin-restricted. Each method has its own state of each charge, which is the lowest that it found, except that one with a spread carrier has to be 0.7 eV lower to count, and one with a carrier trapped elsewhere 0.5 eV. Charges that weren't tried can be lower, as the film itself can trap further carriers. A bond is any contact within 0.45 Å of the covalent radii's sum that no third atom bridges at over 80°. Formation energies have the Fermi level at the method's own valence edge, and exchange atoms with hcp Ru. They leave out what the glass itself gained, where undoing the defect shows a gain. If the Ru held all the change, its formal valence would be the charge. An atom's spin or share is that in its Voronoi cell.", "charges_tried": ["+4", "+3", "+2", "+1", "0"], "charges_left_out_as_too_large_for_the_cell": ["+6", "+5"], "site": "6 of 6", "place_angstrom": [0.74, 5.25, 3.87], "the_host_cells_atoms_by_number_of_bonds_in_r2scan": {"O": {"2": 3, "3": 46, "4": 23}, "Zr": {"5": 1, "6": 15, "7": 19, "8": 1}}, "structure_before_relaxing_made_from_the_r2scan_host": {"lattice_angstrom": [[10.994, 0.081, 0.074], [0.081, 10.905, 0.126], [0.074, 0.126, 11.398]], "positions_angstrom": {"O1": [4.86, 6.27, 2.72], "O2": [1.33, 9.78, 9.16], "O3": [1.56, 4.63, 2.19], "O4": [8.63, 9.08, 5.44], "O5": [1.15, 8.59, 0.86], "O6": [3.17, 3.55, 7.18], "O7": [1.29, 1.63, 1.76], "O8": [3.25, 0.79, 4.55], "O9": [8.78, 1.88, 11.35], "O10": [1.94, 6.89, 8.3], "O11": [4.23, 0.2, 7.14], "O12": [4.74, 4.0, 4.58], "O13": [1.36, 8.25, 5.72], "O14": [10.68, 7.02, 3.38], "O15": [9.12, 9.49, 0.29], "O16": [6.85, 5.17, 5.95], "O17": [9.93, 2.84, 2.06], "O18": [4.96, 5.86, 8.53], "O19": [7.55, 9.6, 9.31], "O20": [2.74, 5.62, 5.71], "O21": [7.05, 10.8, 6.62], "O22": [7.15, 7.21, 10.56], "O23": [6.08, 8.7, 4.34], "O24": [2.41, 1.27, 8.63], "O25": [8.53, 10.79, 3.04], "O26": [8.61, 3.41, 7.22], "O27": [5.68, 0.13, 3.44], "O28": [7.58, 5.42, 1.07], "O29": [0.25, 1.06, 4.26], "O30": [7.29, 3.99, 10.38], "O31": [9.87, 10.48, 9.27], "O32": [3.7, 9.11, 5.3], "O33": [3.99, 8.4, 8.26], "O34": [10.1, 6.32, 1.08], "O35": [4.88, 6.81, 5.82], "O36": [9.74, 4.17, 11.08], "O37": [2.22, 6.03, 0.09], "O38": [5.79, 3.35, 7.77], "O39": [5.4, 1.76, 5.48], "O40": [8.26, 4.4, 3.23], "O41": [3.13, 10.69, 11.05], "O42": [10.56, 3.95, 4.82], "O43": [4.65, 7.76, 10.76], "O44": [3.84, 3.52, 2.21], "O45": [0.65, 4.57, 8.17], "O46": [1.56, 3.14, 10.99], "O47": [7.77, 1.54, 8.84], "O48": [0.28, 0.12, 0.01], "O49": [0.97, 2.34, 6.91], "O50": [8.19, 2.13, 5.07], "O51": [9.76, 0.25, 6.69], "O52": [10.43, 7.45, 10.1], "O53": [6.68, 10.76, 0.66], "O54": [9.17, 5.47, 8.89], "O55": [4.88, 5.27, 11.4], "O56": [10.93, 6.08, 6.26], "O57": [7.51, 7.74, 2.2], "O58": [3.2, 4.48, 9.71], "O59": [2.13, 3.36, 4.54], "O60": [9.99, 8.19, 7.39], "O61": [2.49, 6.91, 3.2], "O62": [8.65, 6.5, 4.8], "O63": [4.62, 2.54, 10.69], "O64": [10.85, 9.64, 4.29], "O65": [10.77, 2.22, 9.39], "O66": [2.59, 9.57, 2.97], "O67": [6.43, 2.47, 2.07], "O68": [5.2, 10.3, 9.78], "O69": [3.85, 0.82, 1.68], "O70": [1.78, 10.8, 6.7], "O71": [5.13, 8.7, 1.71], "O72": [6.96, 8.06, 7.41], "Zr73": [1.81, 3.17, 8.94], "Zr74": [4.86, 4.76, 6.45], "Zr75": [8.81, 6.31, 2.68], "Zr76": [0.59, 2.77, 3.28], "Zr77": [10.78, 2.15, 0.3], "Zr78": [8.27, 11.0, 10.63], "Zr79": [2.06, 10.68, 1.35], "Zr80": [8.59, 9.63, 7.56], "Zr81": [4.85, 0.69, 11.36], "Zr82": [5.99, 8.37, 9.26], "Zr83": [1.09, 4.3, 6.12], "Zr84": [8.92, 3.3, 9.26], "Zr85": [1.01, 6.73, 1.73], "Zr86": [5.31, 10.55, 5.5], "Zr87": [2.97, 1.64, 6.38], "Zr88": [1.74, 10.13, 4.79], "Zr89": [10.83, 6.56, 8.28], "Zr90": [9.38, 0.24, 4.6], "Zr91": [4.16, 8.17, 3.35], "Zr92": [8.58, 4.17, 5.24], "Zr93": [4.9, 2.08, 3.3], "Zr94": [6.91, 7.29, 5.61], "Zr95": [7.09, 1.93, 6.89], "Zr96": [8.93, 6.11, 10.81], "Zr97": [6.99, 9.75, 2.47], "Zr98": [0.28, 0.51, 7.99], "Zr99": [10.95, 9.33, 10.79], "Zr100": [10.35, 7.87, 5.25], "Zr101": [8.01, 3.36, 1.32], "Zr102": [3.33, 10.3, 8.94], "Zr103": [2.94, 4.11, 0.49], "Zr104": [3.01, 7.53, 6.56], "Zr105": [3.26, 4.99, 3.58], "Zr106": [5.44, 4.09, 9.67], "Zr107": [3.37, 6.56, 9.74], "Zr108": [5.81, 6.78, 0.9], "Ru109": [0.74, 5.25, 3.87]}}, "gap_in_hse06_ev": 5.24, "gap_in_r2scan_ev": 4.07, "levels": [{"charges": "+4/+3", "above_valence_edge_in_hse06_ev": 1.47, "below_conduction_edge_in_hse06_ev": 3.77, "above_valence_edge_in_r2scan_ev": 0.84}, {"charges": "+3/+2", "above_valence_edge_in_hse06_ev": 2.22, "below_conduction_edge_in_hse06_ev": 3.02, "above_valence_edge_in_r2scan_ev": 1.37}, {"charges": "+2/+1", "above_valence_edge_in_hse06_ev": 3.37, "below_conduction_edge_in_hse06_ev": 1.87, "above_valence_edge_in_r2scan_ev": 2.62}, {"charges": "+1/0", "above_valence_edge_in_hse06_ev": 3.27, "below_conduction_edge_in_hse06_ev": 1.97, "above_valence_edge_in_r2scan_ev": 2.36}, {"charges": "+2/0", "above_valence_edge_in_hse06_ev": 3.32, "below_conduction_edge_in_hse06_ev": 1.92, "above_valence_edge_in_r2scan_ev": 2.49}], "vertical_levels": [{"from_charge": "+4", "to_charge": "+3", "above_valence_edge_in_hse06_ev": 2.35, "below_conduction_edge_in_hse06_ev": 2.89}, {"from_charge": "+3", "to_charge": "+4", "above_valence_edge_in_hse06_ev": 0.57, "below_conduction_edge_in_hse06_ev": 4.67}, {"from_charge": "+3", "to_charge": "+2", "above_valence_edge_in_hse06_ev": 3.41, "below_conduction_edge_in_hse06_ev": 1.83}, {"from_charge": "+2", "to_charge": "+3", "above_valence_edge_in_hse06_ev": 0.73, "below_conduction_edge_in_hse06_ev": 4.51}, {"from_charge": "+2", "to_charge": "+1", "above_valence_edge_in_hse06_ev": 4.82, "below_conduction_edge_in_hse06_ev": 0.42}, {"from_charge": "+1", "to_charge": "+2", "above_valence_edge_in_hse06_ev": 1.82, "below_conduction_edge_in_hse06_ev": 3.42}, {"from_charge": "+1", "to_charge": "0", "above_valence_edge_in_hse06_ev": 4.88, "below_conduction_edge_in_hse06_ev": 0.36}, {"from_charge": "0", "to_charge": "+1", "above_valence_edge_in_hse06_ev": 2.23, "below_conduction_edge_in_hse06_ev": 3.01}], "u_by_charge_in_hse06_ev": {"+3": 0.76, "+2": 1.15, "+1": -0.1}, "states_in_hse06": [{"charge": "+4", "unpaired_electrons": 2, "carriers": "on or beside the defect", "lowest_of_the_charges_tried_at_fermi_levels": "below 1.47 eV", "formation_energy_in_r2scan_ev": -2.91, "correction_included_in_hse06_ev": 1.96, "bonds_of_the_added_Ru": "O at 1.87, O at 1.93, O at 1.98, O at 2.01, O at 2.02, O at 2.16 Å", "atoms_with_most_spin": [{"atom": "Ru109", "spin": 1.46}, {"atom": "O3", "spin": 0.18, "from_the_added_atom_angstrom": 1.9, "bonds": "Ru at 1.87, Zr at 2.29, Zr at 2.33 Å"}, {"atom": "O61", "spin": 0.12, "from_the_added_atom_angstrom": 1.9, "bonds": "Ru at 1.93, Zr at 2.11, Zr at 2.13 Å"}], "other_minima": [{"uncorrected_energy_over_this_in_hse06_ev": 0.25, "unpaired_electrons": 0}], "unpaired_electrons_tried_in_either_method": [0, 2, 4], "starts": {"HSE06": 2, "r²SCAN": 22}, "largest_force_ev_per_angstrom": 0.043, "relaxed_positions_of_atoms_that_moved_over_0.15_angstrom": {"O1": [4.68, 6.77, 2.62], "O3": [0.28, 4.68, 2.28], "O5": [1.01, 8.65, 0.82], "O7": [1.14, 1.6, 1.82], "O8": [2.76, 1.28, 4.54], "O9": [8.74, 2.15, 11.22], "O11": [4.34, 0.03, 7.22], "O14": [10.55, 7.1, 3.33], "O15": [8.96, 9.56, 0.3], "O17": [9.74, 2.58, 2.11], "O18": [5.0, 5.7, 8.57], "O19": [7.46, 9.76, 9.29], "O20": [2.91, 5.7, 5.73], "O21": [7.28, 10.89, 6.51], "O25": [8.26, 10.68, 3.14], "O27": [5.02, -0.01, 3.54], "O28": [7.59, 5.21, 1.02], "O29": [-0.03, 1.07, 4.41], "O30": [7.48, 4.3, 10.03], "O34": [9.85, 6.62, 0.96], "O35": [4.95, 6.89, 5.98], "O36": [10.02, 4.28, 10.92], "O37": [2.07, 5.95, -0.03], "O39": [5.25, 1.62, 5.51], "O43": [4.65, 7.52, 10.79], "O44": [3.66, 3.74, 2.33], "O46": [1.71, 2.92, 11.05], "O47": [7.84, 1.68, 8.75], "O48": [0.07, 0.17, -0.01], "O53": [6.91, 11.12, 0.5], "O54": [9.29, 5.57, 8.75], "O55": [5.03, 4.94, 11.49], "O56": [11.24, 6.15, 6.06], "O57": [7.35, 7.57, 2.13], "O58": [3.37, 4.2, 9.78], "O59": [1.87, 3.95, 4.2], "O61": [2.0, 6.48, 3.08], "O63": [4.97, 2.29, 10.7], "O66": [2.56, 9.72, 2.94], "O67": [6.24, 2.44, 2.31], "O68": [5.12, 10.14, 9.95], "O69": [3.71, 1.29, 1.48], "O71": [5.38, 9.35, 1.49], "Zr76": [0.4, 2.61, 3.33], "Zr78": [8.33, 11.29, 10.41], "Zr79": [1.81, 10.67, 1.27], "Zr81": [4.92, 0.34, 11.55], "Zr83": [1.31, 4.27, 6.24], "Zr84": [9.11, 3.44, 9.13], "Zr85": [0.85, 6.68, 1.3], "Zr86": [5.45, 10.45, 5.62], "Zr87": [3.15, 1.56, 6.51], "Zr88": [1.65, 10.26, 4.79], "Zr90": [9.14, 0.2, 4.69], "Zr91": [4.47, 8.88, 3.21], "Zr93": [4.63, 2.03, 3.45], "Zr97": [7.55, 9.61, 1.75], "Zr101": [7.85, 3.18, 1.55], "Zr103": [3.48, 3.2, 0.42], "Zr105": [3.64, 5.25, 3.61], "Zr106": [5.61, 3.95, 9.58], "Zr107": [3.36, 6.33, 9.78], "Zr108": [5.82, 6.51, 0.79], "Ru109": [0.59, 5.48, 3.94]}}, {"charge": "+3", "unpaired_electrons": 1, "carriers": "on or beside the defect", "lowest_of_the_charges_tried_at_fermi_levels": "above 1.47 eV and below 2.22 eV", "formation_energy_in_r2scan_ev": -2.06, "correction_included_in_hse06_ev": 1.23, "bonds_of_the_added_Ru": "O at 1.91, O at 2.01, O at 2.05, O at 2.06, O at 2.08, O at 2.17 Å", "atoms_with_most_spin": [{"atom": "Ru109", "spin": 0.79}, {"atom": "O3", "spin": 0.13, "from_the_added_atom_angstrom": 1.9, "bonds": "Ru at 1.91, Zr at 2.22, Zr at 2.29 Å"}], "unpaired_electrons_tried_in_either_method": [1, 3, 5], "starts": {"HSE06": 1, "r²SCAN": 14}, "largest_force_ev_per_angstrom": 0.025, "relaxed_positions_of_atoms_that_moved_over_0.15_angstrom": {"O1": [4.69, 6.76, 2.63], "O3": [0.45, 4.66, 2.22], "O5": [0.99, 8.67, 0.82], "O7": [1.11, 1.58, 1.82], "O8": [2.79, 1.24, 4.56], "O9": [8.73, 2.14, 11.22], "O11": [4.34, 0.03, 7.22], "O14": [10.53, 7.12, 3.29], "O15": [8.94, 9.55, 0.3], "O17": [9.74, 2.62, 2.1], "O18": [5.0, 5.7, 8.57], "O19": [7.46, 9.77, 9.28], "O20": [2.9, 5.7, 5.75], "O21": [7.27, 10.88, 6.51], "O25": [8.27, 10.7, 3.13], "O27": [5.02, 0.01, 3.54], "O28": [7.58, 5.22, 1.01], "O29": [-0.01, 1.08, 4.39], "O30": [7.46, 4.29, 10.03], "O34": [9.86, 6.58, 0.95], "O35": [4.94, 6.9, 5.98], "O36": [10.01, 4.28, 10.91], "O37": [2.08, 5.99, -0.04], "O38": [5.72, 3.26, 7.67], "O39": [5.27, 1.64, 5.51], "O43": [4.66, 7.52, 10.8], "O44": [3.64, 3.76, 2.33], "O46": [1.7, 2.92, 11.05], "O47": [7.84, 1.67, 8.74], "O48": [0.03, 0.17, -0.02], "O53": [6.9, 11.11, 0.49], "O54": [9.28, 5.57, 8.74], "O55": [5.03, 4.94, 11.5], "O56": [11.23, 6.15, 6.07], "O57": [7.36, 7.58, 2.13], "O58": [3.37, 4.22, 9.78], "O59": [1.9, 3.87, 4.25], "O61": [2.03, 6.6, 3.07], "O63": [4.95, 2.29, 10.69], "O66": [2.57, 9.74, 2.93], "O67": [6.25, 2.46, 2.31], "O68": [5.12, 10.14, 9.96], "O69": [3.72, 1.32, 1.49], "O71": [5.37, 9.35, 1.5], "Zr76": [0.41, 2.65, 3.32], "Zr78": [8.33, 11.28, 10.41], "Zr79": [1.78, 10.65, 1.27], "Zr81": [4.9, 0.35, 11.56], "Zr83": [1.28, 4.26, 6.22], "Zr84": [9.11, 3.44, 9.12], "Zr85": [0.87, 6.66, 1.35], "Zr86": [5.45, 10.46, 5.61], "Zr87": [3.14, 1.56, 6.53], "Zr88": [1.66, 10.27, 4.79], "Zr90": [9.17, 0.2, 4.68], "Zr91": [4.45, 8.86, 3.21], "Zr93": [4.63, 2.05, 3.45], "Zr97": [7.54, 9.61, 1.76], "Zr101": [7.85, 3.2, 1.54], "Zr103": [3.48, 3.21, 0.42], "Zr105": [3.54, 5.26, 3.61], "Zr106": [5.59, 3.96, 9.57], "Zr107": [3.35, 6.34, 9.78], "Zr108": [5.81, 6.51, 0.8], "Ru109": [0.63, 5.45, 3.95]}}, {"charge": "+2", "unpaired_electrons": 0, "carriers": "on or beside the defect", "lowest_of_the_charges_tried_at_fermi_levels": "above 2.22 eV and below 3.32 eV", "formation_energy_in_r2scan_ev": -0.69, "correction_included_in_hse06_ev": 0.81, "bonds_of_the_added_Ru": "O at 2.07, O at 2.07, O at 2.09, O at 2.10, O at 2.18, O at 2.20 Å", "other_minima": [{"uncorrected_energy_over_this_in_hse06_ev": 1.0, "unpaired_electrons": 2}], "unpaired_electrons_tried_in_either_method": [0, 2, 4], "starts": {"HSE06": 3, "r²SCAN": 19}, "largest_force_ev_per_angstrom": 0.016, "relaxed_positions_of_atoms_that_moved_over_0.15_angstrom": {"O3": [1.45, 4.72, 2.1], "O8": [2.94, 1.06, 4.51], "O11": [4.34, 0.04, 7.16], "O20": [2.9, 5.61, 5.93], "O21": [7.23, 10.86, 6.56], "O27": [5.55, 0.06, 3.46], "O29": [0.07, 1.08, 4.37], "O39": [5.29, 1.61, 5.49], "O56": [11.19, 6.09, 6.07], "O59": [1.95, 3.72, 4.38], "O61": [2.33, 6.81, 3.3], "Zr76": [0.49, 2.63, 3.31], "Zr83": [1.26, 4.25, 6.28], "Zr85": [0.99, 6.79, 1.56], "Zr86": [5.46, 10.45, 5.56], "Zr87": [3.15, 1.54, 6.46], "Zr90": [9.24, 0.2, 4.67], "Zr105": [3.46, 4.99, 3.56], "Ru109": [0.79, 5.41, 3.97]}}, {"charge": "+1", "unpaired_electrons": 1, "carriers": "on or beside the defect", "formation_energy_in_r2scan_ev": 1.93, "correction_included_in_hse06_ev": 0.33, "bonds_of_the_added_Ru": "O at 2.07, O at 2.11, O at 2.11, O at 2.29, O at 2.29 Å", "atoms_with_most_spin": [{"atom": "Ru109", "spin": 0.81}], "other_minima": [{"uncorrected_energy_over_this_in_hse06_ev": 0.07, "unpaired_electrons": 1}, {"uncorrected_energy_over_this_in_hse06_ev": 0.79, "unpaired_electrons": 3}], "unpaired_electrons_tried_in_either_method": [1, 3, 5], "starts": {"HSE06": 3, "r²SCAN": 17}, "largest_force_ev_per_angstrom": 0.043, "relaxed_positions_of_atoms_that_moved_over_0.15_angstrom": {"O3": [1.53, 4.82, 2.06], "O8": [2.95, 1.04, 4.53], "O11": [4.32, 0.05, 7.16], "O20": [2.87, 5.64, 5.82], "O27": [5.52, 0.08, 3.43], "O29": [0.08, 1.01, 4.38], "O39": [5.29, 1.64, 5.49], "O42": [10.47, 3.78, 5.07], "O56": [11.08, 6.06, 6.11], "O59": [1.89, 3.69, 4.33], "O63": [4.75, 2.44, 10.6], "Zr76": [0.41, 2.62, 3.35], "Zr83": [1.21, 4.24, 6.24], "Zr85": [1.02, 6.84, 1.57], "Zr87": [3.13, 1.55, 6.47], "Zr90": [9.23, 0.17, 4.69]}}, {"charge": "0", "unpaired_electrons": 0, "carriers": "on or beside the defect", "lowest_of_the_charges_tried_at_fermi_levels": "above 3.32 eV", "formation_energy_in_r2scan_ev": 4.28, "bonds_of_the_added_Ru": "O at 2.10, O at 2.14, O at 2.14, O at 2.23, O at 2.33 Å", "other_minima": [{"uncorrected_energy_over_this_in_hse06_ev": 0.38, "unpaired_electrons": 0}, {"uncorrected_energy_over_this_in_hse06_ev": 0.55, "unpaired_electrons": 2}], "unpaired_electrons_tried_in_either_method": [0, 2, 4], "starts": {"HSE06": 3, "r²SCAN": 14}, "largest_force_ev_per_angstrom": 0.027, "relaxed_positions_of_atoms_that_moved_over_0.15_angstrom": {"O1": [4.67, 6.28, 2.66], "O8": [3.32, 0.65, 4.57], "O14": [10.5, 7.45, 3.18], "O20": [2.93, 5.59, 5.84], "O30": [7.32, 4.11, 10.25], "O56": [11.1, 6.1, 6.09], "O59": [2.28, 3.07, 4.65], "O61": [2.27, 6.84, 3.31], "O64": [10.83, 9.73, 4.44], "Zr83": [1.28, 4.24, 6.15], "Zr85": [0.95, 6.81, 1.61], "Ru109": [0.61, 5.52, 4.0]}}]}